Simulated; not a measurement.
{"material": "YIr2Si2", "space_group": "I4/mmm (139)", "method": "Plane-wave PAW DFT in our DFT code, on a perfect, fully ordered crystal, which may really be disordered, or stable only at another pressure or temperature. The main method, r²SCAN, relaxed it at 0 K within its space group, and searched its primitive cell for a lower electronic or magnetic state. Its Fermi surface is in r²SCAN, PBEsol, LAK (the meta-GGA of Lebeda, Aschebrock and Kümmel), HSE06 and r²SCAN with spin–orbit coupling, all from that structure and any moments, with no further search. Spin–orbit coupling is left out unless it's named. The interpolated bands were cut into sheets at a row of energies, for a thermal mean at 295 K, and Chambers's formula was summed over the electrons' semiclassical orbits on them, without magnetic breakdown. Except in any section on phonons, the scattering isn't calculated. Every state is assumed to have either the same mean free path λ or the same relaxation time, whose size then cancels from the weak-field Hall coefficient.", "definitions": "The Hall tensor R is that of E = (R B) × J, and is negative for electrons. Its mean is a third of its trace. The Hall density is 1/|eR|, from that mean, and counts the carriers only for a single round pocket. ρλ is the resistivity times an equal path, and its mean is that of the mean conductivity. The Hall mobility is the size of the mean R over the mean resistivity, so in an anisotropic metal it mixes directions. It's left out where the anisotropy is extreme, or puts it above the mobility for every choice of axes. The ballistic conductance is per area of the named plane. x lies along a, y in the plane of a and b, and z at right angles to both.", "tests": "Our tests, as shares of a Hall tensor's largest component (or of 0.5e-10 m³/C, if that is more), for assumed scattering: in the main method, finer meshes and sheets moved about 4,000 metals' tensors at 0 K by a median 0.3%, about one in 100 by over 10%, and the worst by 56%. Our own sum over the triangles stands in for the orbits where the usual sheets failed, where ρλ differs over tenfold between directions, or where the tensors at 0 and 295 K lie very far apart. In PBEsol, VASP with BoltzTraP2 repeated 131 cells of up to 8 atoms within a median 2.5% for equal paths and 5% for equal times, though a tenth were over about 20% off, and the worst 73%. The finer settings moved the mean transverse magnetoresistance at 100 T nm by a median 0.3% of itself and up to 20%, where it's over 0.001%. HSE06's k-mesh is twice as coarse as the others', and neither it nor the phonons' meshes were tested.", "lab_check": "Our Hall coefficients missed their lab check, which was fixed beforehand for equal paths. In 15 nonmagnetic compounds at room temperature, two of them silicides and none an aluminide, the main method's differed from the measured ones by a median 59%, with one sign wrong, and 5 of 14 elements' signs were wrong too. For equal times the compounds' differed by 57%, with no sign wrong. With the phonons' own scattering they differed by 39%, with no sign wrong, in the 14 that gave a value. Most of the measurements are of films or were read off figures, and three doubtful ones were left out. Other studies of three of our worst misses, which we looked for only afterwards, differ from those used by up to tenfold and lie nearer to ours, so these figures may overstate our errors up to twofold.", "series": ["Crystals in I4/mmm with 2 Si, 1 Y and 2 X in the primitive cell: Hall coefficients"], "with_the_phonons'_scattering": "Its phonons weren't calculated, so its stability is unchecked too.", "Hall_coefficient_at_295_K_for_assumed_scattering_1e-10_m3_C": {"r²SCAN": {"equal_mean_free_paths": {"field along a": 4.1, "field along c": 2.79, "mean": 3.67}, "equal_relaxation_times": {"field along a": 5.77, "field along c": 4.29, "mean": 5.28}}, "PBEsol": {"equal_mean_free_paths": {"field along a": 4.08, "field along c": 3.33, "mean": 3.83}, "equal_relaxation_times": {"field along a": 5.74, "field along c": 4.52, "mean": 5.33}}, "LAK": {"equal_mean_free_paths": {"field along a": 4.07, "field along c": 2.35, "mean": 3.5}, "equal_relaxation_times": {"field along a": 5.63, "field along c": 4.12, "mean": 5.13}}, "HSE06": {"equal_mean_free_paths": {"field along a": 4.26, "field along c": 0.28, "mean": 2.93}, "equal_relaxation_times": {"field along a": 5.09, "field along c": 3.36, "mean": 4.51}}, "r²SCAN with spin–orbit coupling": {"equal_mean_free_paths": {"field along a": 4.12, "field along c": 2.5, "mean": 3.58}, "equal_relaxation_times": {"field along a": 5.67, "field along c": 4.21, "mean": 5.19}}}, "its_mean_for_equal_paths": {"sign": "All 5 methods with a value have it positive, though they share that assumption.", "range_across_methods_1e-10_m3_C": 0.9, "as_percent_of_their_mean_size": 26.0}, "from_that_mean": {"r²SCAN": {"sign": "as of holes", "Hall_density_1e22_per_cm3": 1.7, "Hall_density_per_atom": 0.279, "Hall_mobility_for_each_nm_of_path_cm2_V_s": 2.17}, "PBEsol": {"sign": "as of holes", "Hall_density_1e22_per_cm3": 1.63, "Hall_density_per_atom": 0.267, "Hall_mobility_for_each_nm_of_path_cm2_V_s": 2.33}, "LAK": {"sign": "as of holes", "Hall_density_1e22_per_cm3": 1.78, "Hall_density_per_atom": 0.292, "Hall_mobility_for_each_nm_of_path_cm2_V_s": 2.03}, "HSE06": {"sign": "as of holes", "Hall_density_1e22_per_cm3": 2.13, "Hall_density_per_atom": 0.349, "Hall_mobility_for_each_nm_of_path_cm2_V_s": 1.63}, "r²SCAN with spin–orbit coupling": {"sign": "as of holes", "Hall_density_1e22_per_cm3": 1.74, "Hall_density_per_atom": 0.286, "Hall_mobility_for_each_nm_of_path_cm2_V_s": 2.08}}, "by_band_in_r²SCAN_for_equal_paths": {"about": "The bands near the Fermi level, upwards in energy, but for those with next to no part. Two that a screw axis sticks together on a face of the zone count as one.", "bands": [{"percent_of_the_conductivity": 29.8, "part_of_the_mean_Hall_coefficient_1e-10_m3_C": 1.79}, {"percent_of_the_conductivity": 70.2, "part_of_the_mean_Hall_coefficient_1e-10_m3_C": 1.89}, {"percent_of_the_conductivity": 0.0, "part_of_the_mean_Hall_coefficient_1e-10_m3_C": -0.02}]}, "magnetoresistance": {"about": "The rise of the resistivity in a field, in % and to no finer than 0.001, for equal paths. It depends only on the field times the path. A mean is over fields and currents along x, y and z. These values have no lab check.", "transverse_mean": {"r²SCAN": {"100 T nm": 0.48, "1000 T nm": 17.0}, "PBEsol": {"100 T nm": 0.58, "1000 T nm": 19.0}, "LAK": {"100 T nm": 0.42, "1000 T nm": 16.0}, "HSE06": {"100 T nm": 0.28, "1000 T nm": 13.0}, "r²SCAN with spin–orbit coupling": {"100 T nm": 0.45, "1000 T nm": 17.0}}, "longitudinal_mean": {"r²SCAN": {"100 T nm": 0.29, "1000 T nm": 11.0}, "PBEsol": {"100 T nm": 0.38, "1000 T nm": 12.0}, "LAK": {"100 T nm": 0.25, "1000 T nm": 11.0}, "HSE06": {"100 T nm": 0.16, "1000 T nm": 10.0}, "r²SCAN with spin–orbit coupling": {"100 T nm": 0.28, "1000 T nm": 11.0}}, "in_r²SCAN_at_100_T_nm": {"field along x": {"current along x": 0.33, "current along y": 0.62, "current along z": 0.25}, "field along y": {"current along x": 0.62, "current along y": 0.33, "current along z": 0.25}, "field along z": {"current along x": 0.56, "current along y": 0.56, "current along z": 0.22}}}, "Fermi_surface": {"r²SCAN": {"rho_lambda_1e-16_ohm_m2": {"along a": 21.1, "along c": 12.0, "mean": 16.9}, "mean_speed_1e5_m_s": 6.88, "ballistic_conductance_1e15_S_m2": {"(001)": 0.544, "(100)": 0.388, "(110)": 0.371, "(101)": 0.417, "(111)": 0.397}}, "PBEsol": {"rho_lambda_1e-16_ohm_m2": {"along a": 20.5, "along c": 11.7, "mean": 16.4}, "mean_speed_1e5_m_s": 6.42, "ballistic_conductance_1e15_S_m2": {"(001)": 0.56, "(100)": 0.399, "(110)": 0.382, "(101)": 0.428, "(111)": 0.409}}, "LAK": {"rho_lambda_1e-16_ohm_m2": {"along a": 21.5, "along c": 12.3, "mean": 17.2}, "mean_speed_1e5_m_s": 7.08, "ballistic_conductance_1e15_S_m2": {"(001)": 0.533, "(100)": 0.382, "(110)": 0.364, "(101)": 0.41, "(111)": 0.39}}, "HSE06": {"rho_lambda_1e-16_ohm_m2": {"along a": 22.4, "along c": 12.8, "mean": 17.9}, "mean_speed_1e5_m_s": 8.33, "ballistic_conductance_1e15_S_m2": {"(001)": 0.509, "(100)": 0.365, "(110)": 0.349, "(101)": 0.393, "(111)": 0.373}}, "r²SCAN with spin–orbit coupling": {"rho_lambda_1e-16_ohm_m2": {"along a": 21.6, "along c": 12.2, "mean": 17.2}, "mean_speed_1e5_m_s": 6.65, "ballistic_conductance_1e15_S_m2": {"(001)": 0.534, "(100)": 0.381, "(110)": 0.362, "(101)": 0.41, "(111)": 0.389}}}, "at_0_K": {"Hall_coefficient_1e-10_m3_C": {"r²SCAN": {"equal_mean_free_paths": {"field along a": 3.86, "field along c": 2.98, "mean": 3.56}, "equal_relaxation_times": {"field along a": 5.73, "field along c": 4.26, "mean": 5.24}}}, "largest_change_of_a_component_with_finer_meshes_and_sheets_in_r²SCAN": {"equal_mean_free_paths": {"1e-10_m3_C": 0.003, "percent_of_the_largest_component": 0.1}, "equal_relaxation_times": {"1e-10_m3_C": 0.004, "percent_of_the_largest_component": 0.1}}}, "copper_calculated_likewise": {"Hall_coefficient_at_295_K_1e-10_m3_C": {"with_the_phonons'_scattering": {"r²SCAN": -0.399, "PBEsol": -0.389, "RPBE": -0.477}, "equal_mean_free_paths": {"r²SCAN": -0.357, "PBEsol": -0.358, "LAK": -0.35, "HSE06": -0.375}, "equal_relaxation_times": {"r²SCAN": -0.452, "PBEsol": -0.453, "LAK": -0.444, "HSE06": -0.472}}, "transverse_magnetoresistance_at_100_T_nm_percent": {"r²SCAN": 0.027, "PBEsol": 0.027, "LAK": 0.027, "HSE06": 0.028}}, "structure_in_r²SCAN": {"conventional_cell": {"lengths_A": [4.0633, 4.0633, 9.9299], "angles_deg": [90.0, 90.0, 90.0]}, "primitive_vectors_A": [[-2.0317, 2.0317, 4.965], [2.0317, -2.0317, 4.965], [2.0317, 2.0317, -4.965]], "fractional_sites": [["Y", 0.0, 0.0, 0.0], ["Si", 0.6223, 0.6223, 0.0], ["Si", 0.3777, 0.3777, 0.0], ["Ir", 0.75, 0.25, 0.5], ["Ir", 0.25, 0.75, 0.5]]}, "run_times": ["r²SCAN relaxation of the crystal, with a search for lower electronic states, in our DFT code (5 atoms): 859 s on 32 vCPUs (Intel Xeon).", "r²SCAN Fermi sheets at 295 K, with their orbits in a magnetic field, in our DFT code (5 atoms): 118 s on 16 vCPUs (Intel Xeon).", "r²SCAN Fermi sheets at 0 K, with their orbits in a magnetic field, in our DFT code, 2 runs (5 atoms): 41 to 80 s each on 16 vCPUs (Intel Xeon).", "PBEsol Fermi sheets at 295 K, with their orbits in a magnetic field, in our DFT code (5 atoms): 49 s on 16 vCPUs (AMD EPYC).", "LAK Fermi sheets at 295 K, with their orbits in a magnetic field, in our DFT code (5 atoms): 66 s on 16 vCPUs (Intel Xeon).", "HSE06 Fermi sheets at 295 K, with their orbits in a magnetic field, in our DFT code (5 atoms): 42 s on 16 vCPUs (AMD EPYC 9R45).", "r²SCAN with spin–orbit coupling Fermi sheets at 295 K, with their orbits in a magnetic field, in our DFT code (5 atoms): 94 s on 16 vCPUs (AMD EPYC)."]}